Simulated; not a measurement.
{"formula": "AgMgRhF6", "space_group": "P-31c", "property": "effective masses", "method": {"name": "r²SCAN without spin–orbit coupling or phonons, as the bare bands' conductivity masses, averaged over each edge's carriers at 300 K", "program": "The DFT code and BoltzTraP2 26.3.1"}, "notes": ["A carrier's mass is the harmonic mean over directions.", "The distance to the next band is the least at one k-point, among the states within 0.1 eV of the edge.", "Spin–orbit coupling splits a degenerate valence top, and can make the holes' density-of-states mass lighter.", "Coordinates of k are in the reciprocal axes of the conventional cell.", "The remaining notes are on the crystal's structure and ground state.", "r²SCAN puts Cu's and Ag's filled d levels too high, so such a compound's gap is typically 1 to 2 eV too narrow, and can close."], "caution": "Some of these results are doubtful; see the notes after them.", "values": {"electron_mass_mₑ": 7.0, "electron_masses_by_direction_mₑ": {"in the ab plane": 9.6, "along c": 4.6}, "electron_density_of_states_mass_mₑ": 16, "effective_density_of_conduction_states_at_300_K_per_cm3": 1.6e+21, "conduction_bottom_at": "near k = (0.46, −0.21, 0.33)", "distance_to_the_next_conduction_band_eV": 0.0, "hole_mass_mₑ": 5.2, "hole_masses_by_direction_mₑ": {"in the ab plane": 7.0, "along c": 3.4}, "hole_density_of_states_mass_mₑ": 11, "effective_density_of_valence_states_at_300_K_per_cm3": 8.7e+20, "valence_top_at": "Γ", "distance_to_the_next_valence_band_eV": 0.0}, "structure": {"cell": {"a": 5.255, "c": 10.422}, "sites": [["Ag", "2b", 0, 0, 0], ["Mg", "2c", "1/3", "2/3", 0.25], ["Rh", "2d", "2/3", "1/3", 0.25], ["F", "12i", 0.0013, 0.3598, 0.648]], "relaxed_in": "r²SCAN", "starting_structure": "a calculated one from the Alexandria database"}, "ground_state": {"method": "r²SCAN", "program": "dft", "energy_above_hull_meV_per_atom": 30, "magnetic_order": "none"}, "notes_on_the_results": {"notes": ["Two bands meet at the valence top.", "The gap of these bands, 2.23 eV, is well under HSE06's with spin–orbit coupling, 3.91, but HSE06 can overstate the gaps of such compounds, so either may be the nearer."], "on_the_method": {"known_error": "We have no test on bands as narrow as its electrons' and holes', whose masses depend strongly on the functional, and whose real carriers often hop as small polarons."}}, "run_times": {"this_property": ["r²SCAN single point with band energies, 2 runs (18 atoms, 48 k-points): 8 s (bands at 1 k-point) and 13 s (bands at 35 k-points) on 4 vCPUs (AMD EPYC).", "r²SCAN single point with band energies, 5 runs (18 atoms, 48 k-points): from 8 s (bands at 48 k-points) to 25 s (bands at 320 k-points) on 16 vCPUs (AMD EPYC), summing to 77 s.", "BoltzTraP2, band interpolation and Boltzmann transport (18 atoms, 11 bands, 521 irreducible k-points): 28 s on 4 vCPUs (AMD EPYC).", "Together these used 24 vCPU-minutes."]}}